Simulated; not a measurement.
{"formula": "Ce2O3", "space_group": "P-3m1", "property": "a lanthanide's 4f levels, the gap with them, and whether a valence holds", "method": {"name": "r²SCAN+U on the 4f shell, starting from the crystal as relaxed in r²SCAN+U (U = 1 eV on Ce)", "program": "our DFT code", "settings": {"U": 5, "valence": 3}, "run_in": "r²SCAN+U, with Ce³⁺ and U = 5 eV", "in_general": "The crystal is recalculated, unmoved, with U on the 4f electrons, their spins usually parallel, without spin–orbit coupling or multiplets. Gaps are mostly too narrow: at U = 5 eV, EuO gets 0.3 eV in its measured cell, against 0.9 measured (Steeneken, arXiv:1203.6771), and less if relaxed without U. Trivalent ions' 4f levels lie 1.5 to 2.5 eV too low against anions' states, which widens Ce³⁺'s gaps. Our DFT code or VASP gives the states and their weights on the 4f shell, and our own scripts steer the shell to its valence and read the levels from those weights.", "caveats": ["Against an anion's states this method often puts a trivalent ion's 4f levels 1.5 to 2.5 eV too low, as measured gaps show.", "The U of 5 eV was chosen here among published values, partly by the measured gaps of the lanthanides' sesquioxides, which may have included this crystal.", "A structure of 1926 has it in P321. This is the accepted one, in P-3m1."]}, "notes": ["Which orbitals are filled was chosen by a search in PBEsol+U, which doesn't prove that no filling is lower."], "structure": {"cell": {"a": 3.877, "c": 6.091}, "sites": [["Ce", "2d", "1/3", "2/3", 0.2458], ["O", "1a", 0, 0, 0], ["O", "2d", "1/3", "2/3", 0.6457]], "relaxed_in": "r²SCAN+U (U = 1 eV on Ce)", "starting_structure": "a calculated one from the Materials Project"}, "values": {"band_gap_with_the_4f_electrons_by_r²SCAN+U_in_eV": 2.87, "position_of_the_highest_filled_4f_level_by_r²SCAN+U_in_eV": 0.5, "position_of_the_lowest_empty_4f_level_by_r²SCAN+U_in_eV": 6.2, "whether_the_4f_shell_keeps_its_valence_in_r²SCAN+U": true}, "notes_on_the_results": {"notes": ["4f levels: our DFT code calculated the crystal again in r²SCAN+U, with U − J = 5 eV on Ce's 4f electrons, which are in the valence, without spin–orbit coupling and without moving an atom. It started Ce as Ce³⁺, 4f¹, with all 4f spins parallel.", "The shell keeps that count. Its empty orbitals take 0.15 electrons more, by mixing with the neighbours' states.", "The highest filled 4f level is centred 0.5 eV above the top of the filled states that are less than half 4f, and the lowest empty one 6.2 eV above that top. The top of the valence band mixes 4f with other states, so the level from which these heights are measured can jump by over 1 eV between like crystals, whose heights shouldn't be compared. Against an anion's states this method often puts a trivalent ion's 4f levels 1.5 to 2.5 eV too low, as measured gaps show.", "Band gap with the 4f electrons: 2.87 eV, from states that are 55% 4f to states that are 9% 4f. Between the states that are less than half 4f, it is about 4.2 eV.", "The spin moment on Ce is 0.93 μB, and the net spin moment 2.00 μB per formula unit. By Hund's rules the free ion has an orbital moment too, which is left out here, and which opposes the spin, for J = 5/2 and gJ = 2.14 μB."]}, "run_times": {"this_calculation": ["Our DFT code, r²SCAN+U ground state and band edges, after a search of 4f occupations in PBEsol+U (5 atoms, 100 k-points, spin-polarised): 22 s on 16 vCPUs (Intel Xeon)."]}}